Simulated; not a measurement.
{"formula": "Dy2O3", "space_group": "Ia-3", "property": "lattice thermal conductivity", "of": {"temperature_K": 300}, "method": {"name": "the phonons' Boltzmann equation with three-phonon, four-phonon and isotope scattering, and wave-like tunnelling between branches, on forces from r²SCAN", "program": "Our DFT code, phono3py 4.13 and FourPhonon 1.3, with our own scripts for the force constants and the isotopes' scattering", "known_error": "In our test of r²SCAN near 300 K on 44 crystals that are bonded in three dimensions, it lay typically 13% above single crystals' measured values and 50% above polycrystals', and one in ten was off by a factor of 2. Our tests used an earlier version of our scripts."}, "notes": ["The conductivity is a mean over directions, for the perfect lattice as it is at 0 K, whether or not that survives to this temperature.", "The force constants were fitted to the forces in 36 randomly displaced supercells, with Born charges found by perturbation theory in our DFT code with r²SCAN.", "The strongest bonds set the cubic forces' share, which says little of a loosely held atom.", "The carriers' medians are weighted by the heat that each mode carries, and that of the free path needn't be the product of the other two. These medians follow whichever modes still carry the heat, so more scattering can raise them.", "Branches are counted from the lowest at each wavevector.", "The phonons' mesh has 125 wavevectors, and a listed mode's share of the heat is that of all its equivalent wavevectors together. The modes nearest Γ also stand for the longer waves that the mesh misses, so their shares, and those of the lowest frequencies, depend on the mesh.", "Tunnelling between branches is in the conductivity, and is left out of the shares of the heat and of the medians. Tunnelling isn't calculated again for any figure in grains, with one isotope or without four-phonon scattering.", "The grains' walls are taken to scatter every phonon.", "The 4f levels of Dy, which scatter phonons and hold heat in a real crystal, are left out.", "Wavevectors q are in the reciprocal axes of the conventional cell.", "Our tests of these vibrations against measurement had no crystal with a partly filled 4f shell in the core.", "The remaining notes are on the crystal's structure and ground state.", "Dy is calculated as trivalent, with its 4f electrons held in the core, so their moment and levels are left out. Its PAW file is pslibrary's, regenerated with an added f projector that was set by agreement with VASP.", "The gap in r²SCAN is usually too narrow, but the 4f levels that are left out, above all Pr's and Tb's, can really lie inside a wide gap, and make the real one narrower still."], "caution": "The crystal's structure or ground state is in some doubt; see the notes after the results.", "values": {"conductivity_W_per_m_K": 13, "isotopically_pure_conductivity_W_per_m_K": 13, "conductivity_in_100_nm_grains_W_per_m_K": 5.9, "lattice_thermal_diffusivity_mm2_per_s": 5.7, "isochoric_heat_capacity_MJ_per_m3_K": 2.27, "heat_carriers": {"median_free_path_nm": 150, "median_speed_km_per_s": 2.6, "median_lifetime_ps": 49, "percent_of_heat_capacity_that_carries_half_the_heat": 0.63}, "frequency_below_which_heat_is_carried_cm-1": {"50%": 47, "90%": 113}, "percent_of_heat_by_frequency_cm-1": {"0 to 40": 26, "40 to 60": 40, "60 to 80": 12, "80 to 100": 10, "100 to 120": 4, "120 to 140": 4, "140 to 160": 2, "over 160": 3}, "percent_of_heat_by_branch": {"1": 30, "2": 21, "3": 23, "4": 1, "5": 1, "6": 6, "7 to 120": 18}, "modes_that_carry_the_most_heat": [{"branch": 3, "at": "q = (1/5, 1/5, 0)", "equivalent_wavevectors": 12, "frequency_cm-1": 48, "speed_km_per_s": 5.2, "lifetime_ps": 58, "percent_of_heat": 15.5}, {"branch": 1, "at": "q = (1/5, 1/5, 0)", "equivalent_wavevectors": 12, "frequency_cm-1": 23, "speed_km_per_s": 2.5, "lifetime_ps": 220, "percent_of_heat": 13.6}, {"branch": 2, "at": "q = (1/5, 1/5, 0)", "equivalent_wavevectors": 12, "frequency_cm-1": 27, "speed_km_per_s": 3.0, "lifetime_ps": 92, "percent_of_heat": 8.2}, {"branch": 1, "at": "q = (2/5, 1/5, 1/5)", "equivalent_wavevectors": 24, "frequency_cm-1": 41, "speed_km_per_s": 2.6, "lifetime_ps": 61, "percent_of_heat": 6.2}, {"branch": 6, "at": "q = (2/5, 1/5, 1/5)", "equivalent_wavevectors": 24, "frequency_cm-1": 81, "speed_km_per_s": 4.2, "lifetime_ps": 21, "percent_of_heat": 5.1}, {"branch": 3, "at": "q = (2/5, 0, 0)", "equivalent_wavevectors": 6, "frequency_cm-1": 65, "speed_km_per_s": 5.0, "lifetime_ps": 49, "percent_of_heat": 5.0}, {"branch": 2, "at": "q = (2/5, 1/5, 1/5)", "equivalent_wavevectors": 24, "frequency_cm-1": 42, "speed_km_per_s": 2.5, "lifetime_ps": 49, "percent_of_heat": 4.6}, {"branch": 1, "at": "q = (2/5, 2/5, 0)", "equivalent_wavevectors": 12, "frequency_cm-1": 44, "speed_km_per_s": 2.3, "lifetime_ps": 65, "percent_of_heat": 2.3}], "heat_capacity_weighted_anharmonic_linewidth_percent_of_frequency": 1.3, "cubic_forces_at_classical_thermal_displacements_percent_of_harmonic": 14, "four_phonon_percent_of_heat_carrying_phonons_scattering": 2, "tunnelling_percent_of_conductivity": 6}, "structure": {"cell": {"a": 10.598}, "sites": [["Dy", "8a", 0, 0, 0], ["Dy", "24d", 0.2825, 0, 0.25], ["O", "48e", 0.0986, 0.141, 0.6295]], "relaxed_in": "r²SCAN", "starting_structure": "a calculated one from the Materials Project"}, "ground_state": {"method": "r²SCAN", "program": "our DFT code", "energy_above_hull_meV_per_atom": 0, "magnetic_order_without_4f_moments": "none"}, "notes_on_the_results": {"notes": ["The isotopes' scattering is by Tamura's formula, with each atom's density of modes from our own sum over 8,333 wavevectors, in place of phono3py's widths. The Boltzmann equation's time includes two further solutions that were made as checks.", "The conductivity may not be converged, since the mesh of phonons has only 125 wavevectors.", "The conductivity would be 2% higher without four-phonon scattering, and 1% higher in the relaxation-time approximation.", "Our own correction for the longest sound waves, which phono3py's mesh samples poorly, gives 19% of the conductivity.", "A separate calculation of its harmonic spectrum, by frozen waves, found no imaginary mode at its own wavevectors.", "The remaining notes are on the crystal's structure and ground state.", "Only estimates put some other structures of this formula higher, so one may still be lower. They rest partly on a stored DFT result in VASP's r²SCAN+rVV10, shifted by a fit to the scale of our DFT code's r²SCAN, and partly on a structure that a learned potential relaxed, and DFT didn't."]}, "run_times": {"this_property": ["Drawing of randomly displaced supercells: 3 s on 4 vCPUs (AMD EPYC).", "Our DFT code, r²SCAN single point, 40 runs: from 12 s (120 atoms, 2 k-points) to 56 s (200 atoms, 4 k-points) on 16 vCPUs (AMD EPYC), summing to 20 min.", "Our DFT code, r²SCAN DFPT permittivity and Born charges with their ground state (40 atoms, 3×3×3 k-mesh): 87 s on 16 vCPUs (AMD EPYC).", "phono3py and FourPhonon, phonon Boltzmann transport with three-phonon scattering and randomly sampled four-phonon processes, after a fit of force constants to given forces (40 atoms, 125 three-phonon q-points): 4.3 min on 16 vCPUs (AMD EPYC).", "Together these used 6.8 vCPU-hours."]}}